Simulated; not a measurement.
{"formula": "La2CoTiO6", "space_group": "P2_1/c", "property": "Bader charges", "method": {"name": "r²SCAN+U (U = 2.3 eV on Co and 1.4 eV on Ti), with Bader's analysis of the density", "program": "our DFT code", "known_error": "In our tests on over 100 crystals, our DFT code's and VASP's mean charges of an element differed by 0.01 e in the median, and by about 0.3 e at most, in perchlorates, where our DFT code's match a calculation with all the electrons."}, "notes": ["A Bader charge is not an oxidation state: in a salt it's usually smaller, and in an alloy it also counts how the atoms share the space.", "Our own script averages the atoms' charges, and gives any maximum of the density on a bond between two like atoms of a non-metal or metalloid to those atoms.", "The remaining notes are on the crystal's structure and ground state.", "In our tests on oxides, the gap in r²SCAN with a U missed measured ones by 0.5 eV on average, and was about as often too wide as too narrow.", "r²SCAN+U can choose the wrong magnetic order, or give one to a crystal that really has none."], "caution": "The crystal's structure or ground state is in some doubt; see the notes after the results.", "structure": {"cell": {"a": 5.561, "b": 5.64, "c": 9.644, "beta": 125.1}, "sites": [["La", "4e", 0.2578, 0.0412, 0.7494], ["Co", "2a", 0, 0, 0], ["Ti", "2d", 0.5, 0, 0.5], ["O", "4e", 0.1771, 0.0213, 0.2587], ["O", "4e", 0.2614, 0.7025, 0.0418], ["O", "4e", 0.3445, 0.2192, 0.0452]], "relaxed_in": "r²SCAN+U (U = 2.3 eV on Co and 1.4 eV on Ti)", "starting_structure": "a calculated one from the Open Quantum Materials Database"}, "values": {"mean_charges_e": {"La": 2.15, "Co": 1.4, "Ti": 2.34, "O": -1.34}, "mean_basin_volumes_Å3": {"La": 17.5, "Co": 8.8, "Ti": 6.6, "O": 12.2}}, "ground_state": {"method": "r²SCAN+U", "program": "our DFT code", "energy_above_hull_meV_per_atom": 0, "magnetic_order": "antiferromagnetic"}, "notes_on_the_results": {"notes": ["The remaining notes are on the crystal's structure and ground state.", "Learned potentials relaxed some other structures of this formula and put them higher, and DFT didn't calculate them, so one may still be lower."]}, "run_times": {"this_property": ["Our DFT code, r²SCAN+U single point with Bader charges (40 atoms, 80 k-points, spin-polarised): 1.8 min on 16 vCPUs (AMD EPYC)."]}}